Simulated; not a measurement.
{"material": "amorphous Ta₀.₉Si₀.₁O₂.₄₅ on Ge", "family": "amorphous insulators on silicon, germanium and other cubic channels", "design": {"channel": "Ge", "host": "Ta", "guest": "Si", "share": 0.1, "nitrogen": 0}, "what": "one cell of amorphous Ta₀.₉Si₀.₁O₂.₄₅", "formula": "Ta26O71Si3", "method": "Quenched from the melt with the learned potential PET-MAD, which also gave the vibrations, and relaxed with its cell in r²SCAN (our DFT code). The gap with vibrations is from one snapshot, so its difference from the gap at rest is noisy. A gap is at Γ. It passes over one filled level for every 20 anions, and up to as many empty ones that are spread over fewer than ten atoms. The optical permittivity is from r²SCAN in VASP.", "check_against_measurements": {"summary": "This method failed its check, against internal photoemission from one group on 12 channels and photoemission from seven groups on silicon. Between channels, a change in the insulator's conduction edge over the channel's valence edge was 0.68 eV off (root mean square), where 0.5 was allowed and predicting no change gives 0.70. A change of insulator was 0.69 eV off for electrons, against 0.64, and 0.87 for holes, against 0.92. Without silica, both were about twice as far off as predicting no change. Against internal photoemission, the conduction edges of insulators other than silica lay 0.5 eV too low on silicon, on average, and 0.5 eV too high on germanium. Barriers for holes were 0.7 eV too high on average, and Al₂O₃'s and HfO₂'s on silicon 0.9 to 2.3 eV too high. Nine of the alloy channels weren't compared, SiGe among them. The channel's gap, which the barrier for electrons subtracts, is unchecked, as are the density, the permittivity and the bonds.", "properties": {}}, "caveats": ["By our own rule, a cell is partly crystallised if its cations' strongest Bragg peak is over half a perfect crystal's. Glassy ones have 0.15 to 0.4 of it, and some lie between.", "The hybrid's gaps of these glasses can miss those of real films by about 2 eV either way. Silica's is 9.9 eV against a measured 8.9 (Afanas'ev and Stesmans, 2000)."], "quench_ps": 14.1, "partly_crystallised": false, "density_g_cm3": 6.04, "optical_permittivity_zz": 3.466, "gap_ev": {"r2scan": 4.043, "hse06": 5.11, "dielectric_dependent_pbe0": 6.24, "dielectric_dependent_pbe0_with_vibrations": 5.895}, "cations": {"Si": {"anions_around": 4.0, "median_bond_angstrom": 1.636}, "Ta": {"anions_around": 5.5, "median_bond_angstrom": 1.943}}, "largest_force_left_ev_angstrom": 0.042, "structure_from_learned_potential": {"lattice_angstrom": [[11.718, 0.0, 0.0], [0.0, 11.718, 0.0], [0.0, 0.0, 11.718]], "sites_fractional": [["O", 0.595, 0.2542, 0.2985], ["Ta", 0.2028, 0.2076, 0.2342], ["Ta", 0.6824, 0.0216, 0.8134], ["Ta", 0.7381, 0.7994, 0.2923], ["O", 0.4188, 0.9002, 0.9829], ["O", 0.8084, 0.4145, 0.2846], ["O", 0.3483, 0.4604, 0.3021], ["Ta", 0.012, 0.9596, 0.255], ["Ta", 0.7615, 0.7986, 0.0125], ["O", 0.7299, 0.6413, 0.9727], ["O", 0.1078, 0.6063, 0.105], ["O", 0.0764, 0.8485, 0.1703], ["Ta", 0.4777, 0.5655, 0.7019], ["Ta", 0.4072, 0.019, 0.0993], ["O", 0.8947, 0.5464, 0.7861], ["O", 0.7272, 0.8712, 0.8729], ["O", 0.9165, 0.7921, 0.0279], ["O", 0.2275, 0.04, 0.4986], ["Ta", 0.926, 0.8021, 0.5546], ["O", 0.1195, 0.488, 0.8445], ["Ta", 0.6122, 0.0845, 0.3205], ["Si", 0.357, 0.7713, 0.2836], ["O", 0.4495, 0.7034, 0.3604], ["O", 0.4332, 0.0509, 0.6126], ["O", 0.6046, 0.47, 0.1093], ["O", 0.801, 0.529, 0.523], ["O", 0.5318, 0.9583, 0.7971], ["O", 0.282, 0.0605, 0.1889], ["O", 0.7581, 0.1008, 0.2546], ["Ta", 0.7948, 0.0963, 0.0952], ["O", 0.2809, 0.451, 0.0464], ["O", 0.6333, 0.3851, 0.9129], ["Ta", 0.8645, 0.5351, 0.3773], ["O", 0.681, 0.7541, 0.1541], ["O", 0.0563, 0.8633, 0.6185], ["O", 0.3087, 0.8718, 0.622], ["O", 0.4077, 0.8567, 0.1853], ["Ta", 0.5987, 0.548, 0.9654], ["O", 0.4504, 0.0727, 0.3748], ["O", 0.7627, 0.1014, 0.9276], ["O", 0.1471, 0.3704, 0.2294], ["O", 0.8661, 0.896, 0.2716], ["Ta", 0.1125, 0.5777, 0.4962], ["O", 0.0835, 0.1103, 0.2811], ["O", 0.6326, 0.9189, 0.3215], ["O", 0.414, 0.2788, 0.5311], ["Ta", 0.3641, 0.1263, 0.492], ["O", 0.3208, 0.3404, 0.8648], ["O", 0.8075, 0.8954, 0.4896], ["Si", 0.7023, 0.9681, 0.547], ["O", 0.6772, 0.7064, 0.4119], ["O", 0.7576, 0.393, 0.6931], ["O", 0.1639, 0.5892, 0.3331], ["O", 0.5424, 0.0663, 0.1631], ["O", 0.943, 0.057, 0.1194], ["O", 0.2067, 0.4432, 0.5205], ["O", 0.6683, 0.0811, 0.4781], ["O", 0.0499, 0.9057, 0.4064], ["O", 0.3547, 0.2701, 0.1678], ["Ta", 0.3389, 0.3981, 0.4494], ["O", 0.6207, 0.1693, 0.763], ["O", 0.3168, 0.543, 0.7172], ["O", 0.1962, 0.7104, 0.5164], ["O", 0.2939, 0.6481, 0.9376], ["O", 0.6097, 0.5945, 0.5897], ["Ta", 0.3063, 0.2736, 0.0167], ["Ta", 0.0777, 0.741, 0.0293], ["Ta", 0.6332, 0.3282, 0.767], ["O", 0.0617, 0.588, 0.6543], ["O", 0.9687, 0.6808, 0.4641], ["Ta", 0.366, 0.7563, 0.0359], ["O", 0.4286, 0.5213, 0.52], ["O", 0.2749, 0.8455, 0.3644], ["Ta", 0.6728, 0.3638, 0.2131], ["O", 0.0478, 0.6906, 0.874], ["Ta", 0.5555, 0.6016, 0.4307], ["O", 0.5152, 0.3976, 0.6941], ["O", 0.8345, 0.7208, 0.6561], ["Ta", 0.1911, 0.8769, 0.5048], ["O", 0.756, 0.001, 0.6727], ["O", 0.1665, 0.2216, 0.0612], ["Ta", 0.2799, 0.4982, 0.8721], ["O", 0.0032, 0.4739, 0.4153], ["O", 0.7348, 0.948, 0.0821], ["O", 0.6037, 0.4859, 0.3418], ["O", 0.4692, 0.7314, 0.7095], ["O", 0.5049, 0.673, 0.021], ["O", 0.591, 0.886, 0.5683], ["Ta", 0.2168, 0.5117, 0.2041], ["O", 0.8481, 0.6605, 0.2817], ["O", 0.3877, 0.1332, 0.9848], ["O", 0.6439, 0.5754, 0.788], ["Ta", 0.7694, 0.5628, 0.6818], ["Ta", 0.4631, 0.8911, 0.6676], ["Si", 0.0303, 0.5804, 0.7898], ["O", 0.4609, 0.5282, 0.8679], ["O", 0.2096, 0.8249, 0.0096], ["O", 0.3135, 0.6769, 0.1844], ["O", 0.2689, 0.2451, 0.3826], ["O", 0.7418, 0.2628, 0.1103]]}, "structure_after_r2scan": {"lattice_angstrom": [[12.048, 0.038, -0.221], [0.038, 11.45, -0.173], [-0.221, -0.173, 11.813]], "sites_fractional": [["O", 0.5918, 0.2479, 0.3093], ["Ta", 0.2093, 0.2089, 0.2234], ["Ta", 0.6731, 0.014, 0.8162], ["Ta", 0.7517, 0.7948, 0.2939], ["O", 0.4188, 0.895, 0.9874], ["O", 0.782, 0.4288, 0.2956], ["O", 0.3382, 0.4724, 0.3043], ["Ta", 0.0074, 0.9722, 0.2477], ["Ta", 0.7635, 0.7904, 0.0122], ["O", 0.727, 0.6285, 0.9769], ["O", 0.1101, 0.6121, 0.0966], ["O", 0.065, 0.8632, 0.1542], ["Ta", 0.4865, 0.5642, 0.6984], ["Ta", 0.413, 0.0204, 0.1003], ["O", 0.9087, 0.5378, 0.7862], ["O", 0.7156, 0.8617, 0.8768], ["O", 0.9147, 0.7839, 0.0142], ["O", 0.233, 0.0506, 0.4978], ["Ta", 0.9183, 0.8047, 0.5779], ["O", 0.132, 0.4857, 0.8305], ["Ta", 0.612, 0.0762, 0.3285], ["Si", 0.3634, 0.777, 0.2882], ["O", 0.4608, 0.7161, 0.3663], ["O", 0.4397, 0.0533, 0.6036], ["O", 0.5873, 0.4642, 0.1114], ["O", 0.81, 0.5297, 0.5401], ["O", 0.5237, 0.9608, 0.7968], ["O", 0.2884, 0.0614, 0.1844], ["O", 0.7529, 0.0984, 0.2663], ["Ta", 0.7773, 0.0976, 0.107], ["O", 0.2794, 0.454, 0.0424], ["O", 0.6327, 0.3776, 0.9148], ["Ta", 0.8521, 0.549, 0.3853], ["O", 0.6958, 0.7443, 0.1565], ["O", 0.0527, 0.8807, 0.6066], ["O", 0.3076, 0.8759, 0.6185], ["O", 0.4106, 0.8601, 0.1912], ["Ta", 0.5951, 0.5409, 0.9694], ["O", 0.453, 0.0685, 0.3714], ["O", 0.7365, 0.0977, 0.9397], ["O", 0.1498, 0.3718, 0.2165], ["O", 0.8698, 0.9006, 0.2776], ["Ta", 0.1034, 0.5786, 0.4884], ["O", 0.0887, 0.1209, 0.2671], ["O", 0.6383, 0.907, 0.3254], ["O", 0.4101, 0.2854, 0.5316], ["Ta", 0.3679, 0.1299, 0.4848], ["O", 0.3307, 0.3368, 0.8633], ["O", 0.7992, 0.882, 0.4953], ["Si", 0.6967, 0.957, 0.554], ["O", 0.6992, 0.6729, 0.3978], ["O", 0.7626, 0.3861, 0.7012], ["O", 0.1461, 0.5893, 0.3256], ["O", 0.5502, 0.0601, 0.1653], ["O", 0.9259, 0.0731, 0.1249], ["O", 0.2063, 0.4504, 0.511], ["O", 0.667, 0.0734, 0.4864], ["O", 0.068, 0.9232, 0.3891], ["O", 0.3599, 0.2771, 0.1669], ["Ta", 0.3379, 0.4065, 0.4476], ["O", 0.628, 0.164, 0.7513], ["O", 0.3269, 0.536, 0.7109], ["O", 0.1813, 0.7166, 0.5093], ["O", 0.3016, 0.649, 0.931], ["O", 0.6158, 0.5951, 0.5899], ["Ta", 0.312, 0.2794, 0.0159], ["Ta", 0.079, 0.7463, 0.0213], ["Ta", 0.6381, 0.3256, 0.7656], ["O", 0.0615, 0.5897, 0.6477], ["O", 0.9562, 0.6915, 0.4752], ["Ta", 0.3674, 0.7519, 0.042], ["O", 0.4305, 0.5313, 0.5208], ["O", 0.2806, 0.8454, 0.37], ["Ta", 0.6527, 0.3652, 0.2243], ["O", 0.0572, 0.6942, 0.8643], ["Ta", 0.5573, 0.6044, 0.4349], ["O", 0.5232, 0.3932, 0.6869], ["O", 0.8393, 0.7232, 0.6818], ["Ta", 0.1872, 0.8855, 0.4986], ["O", 0.7533, 0.9839, 0.6812], ["O", 0.1784, 0.2184, 0.0516], ["Ta", 0.289, 0.4969, 0.8599], ["O", 0.988, 0.4782, 0.4138], ["O", 0.7361, 0.9393, 0.0877], ["O", 0.5738, 0.4761, 0.3461], ["O", 0.4699, 0.7312, 0.704], ["O", 0.5046, 0.6696, 0.0299], ["O", 0.5863, 0.8764, 0.5681], ["Ta", 0.2131, 0.5182, 0.2005], ["O", 0.8674, 0.6635, 0.2795], ["O", 0.3959, 0.1335, 0.988], ["O", 0.6451, 0.5692, 0.7878], ["Ta", 0.7763, 0.558, 0.6923], ["Ta", 0.4585, 0.8937, 0.6618], ["Si", 0.0388, 0.5775, 0.782], ["O", 0.4665, 0.5282, 0.8635], ["O", 0.2127, 0.8233, 0.0177], ["O", 0.3155, 0.6776, 0.1906], ["O", 0.2775, 0.2503, 0.3727], ["O", 0.7234, 0.2634, 0.1225]]}, "run_times": ["r²SCAN and HSE06 on the channel's crystal in our DFT code (8 atoms): 44 s on 16 vCPUs (Intel Xeon).", "melt, quench and vibrations of the glass with PET-MAD, 6 runs (100 atoms): 1,555 to 1,980 s each on 4 vCPUs (AMD EPYC).", "r²SCAN relaxation of the glass in our DFT code, 6 runs (100 atoms): 198 to 371 s each on 16 vCPUs (AMD EPYC, Intel Xeon).", "levels of the glass in our DFT code, once with HSE06 and twice with dielectric-dependent PBE0, 6 runs (100 atoms): 230 to 503 s each on 16 vCPUs (AMD EPYC, Intel Xeon).", "melt and quench of the insulator on the channel with PET-MAD, 10 runs (228 atoms): 847 to 4,644 s each on 16 vCPUs (AMD EPYC, Intel Xeon).", "r²SCAN relaxation of the stack in our DFT code, 10 runs (228 atoms): 261 to 422 s each on 16 vCPUs (AMD EPYC, Intel Xeon)."]}